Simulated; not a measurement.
{"formula": "Y2Mn2O7", "space_group": "Fd-3m", "property": "effective masses", "method": {"name": "r²SCAN+U without spin–orbit coupling or phonons, as the bare bands' conductivity masses, averaged over each edge's carriers at 300 K", "program": "The DFT code and BoltzTraP2 26.3.1", "known_error": "We have no test on magnets, whose masses depend strongly on the functional and the U."}, "notes": ["The distance to the next band is the least at one k-point, among the states within 0.1 eV of the edge.", "A density-of-states mass is that of one band with both spins which would hold as many carriers.", "The moments are held in their order, which a real crystal may have lost at 300 K. Another order, even of nearly the same energy, can halve or double a heavy mass.", "These masses can depend strongly on the U, and with the same U two codes differed by a quarter in one of our tests. Real carriers in such a crystal may hop as small polarons, which are left out.", "The remaining notes are on the crystal's structure and ground state.", "In our tests on oxides, the gap in r²SCAN with a U missed measured ones by 0.5 eV on average, and was about as often too wide as too narrow.", "r²SCAN+U can choose the wrong magnetic order, or give one to a crystal that really has none."], "caution": "Some of these results are doubtful; see the notes after them.", "values": {"electron_mass_mₑ": 1.0, "electron_density_of_states_mass_mₑ": 1.0, "effective_density_of_conduction_states_at_300_K_per_cm3": 2.6e+19, "conduction_bottom_at": "Γ", "distance_to_the_next_conduction_band_of_its_spin_eV": 0.0, "distance_to_the_conduction_bottom_of_the_other_spin_eV": 1.32, "hole_mass_mₑ": 1.8, "hole_density_of_states_mass_mₑ": 5.1, "effective_density_of_valence_states_at_300_K_per_cm3": 2.9e+20, "valence_top_at": "X", "distance_to_the_next_valence_band_of_its_spin_eV": 0.0, "distance_to_the_valence_top_of_the_other_spin_eV": 0.01}, "structure": {"origin_choice": 2, "cell": {"a": 9.914}, "sites": [["Y", "16c", 0, 0, 0], ["Mn", "16d", 0.5, 0.5, 0.5], ["O", "8a", 0.125, 0.125, 0.125], ["O", "48f", 0.4219, 0.125, 0.125]], "relaxed_in": "r²SCAN+U (U = 1.7 eV on Mn)", "starting_structure": "a measured one from the Crystallography Open Database"}, "ground_state": {"method": "r²SCAN+U", "program": "dft", "energy_above_hull_meV_per_atom": 0, "magnetic_order": "ferromagnetic"}, "notes_on_the_results": {"notes": ["Two bands of one spin meet at the conduction bottom.", "Two bands of one spin meet at the valence top.", "HSE06 puts the valence top at Γ, so the holes' masses may differ from these."]}, "run_times": {"this_property": ["r²SCAN+U single point with band energies, 6 runs (22 atoms, 6×6×6 k-mesh, spin-polarised): from 9 s (bands at 16 k-points) to 35 s (bands at 320 k-points) on 16 vCPUs (AMD EPYC), summing to 2.4 min.", "r²SCAN+U single point with band energies (22 atoms, 6×6×6 k-mesh, bands at 1 k-point, spin-polarised): 17 s on 4 vCPUs (AMD EPYC).", "BoltzTraP2, band interpolation and Boltzmann transport (22 atoms, 12 bands, 225 irreducible k-points): 10 s on 4 vCPUs (Intel Xeon).", "Together these used 39 vCPU-minutes."]}}